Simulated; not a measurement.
{"formula": "Hf3Se2", "space_group": "I4/mmm", "property": "Bader charges", "method": {"name": "r²SCAN+rVV10, with Bader's analysis of the density", "program": "our DFT code", "known_error": "In our tests on over 100 crystals, our DFT code's and VASP's mean charges of an element differed by 0.01 e in the median, and by about 0.3 e at most, in perchlorates, where our DFT code's match a calculation with all the electrons."}, "notes": ["Sites are numbered by element in the order of the structure's list, and are given only where an element's atoms differ by 0.05 e or more.", "A Bader charge is not an oxidation state: in a salt it's usually smaller, and in an alloy it also counts how the atoms share the space.", "Our own script averages the atoms' charges, and gives any maximum of the density on a bond between two like atoms of a non-metal or metalloid to those atoms.", "Electrons between the atoms, as in an electride, count as an atom's unless the density has a maximum there.", "The values leave out spin–orbit coupling."], "values": {"mean_charges_e": {"Hf": 0.82, "Se": -1.23}, "charges_of_unlike_sites_e": {"Hf1": 0.71, "Hf2": 0.88}, "mean_basin_volumes_Å3": {"Hf": 17.9, "Se": 25.9}}, "structure": {"cell": {"a": 3.542, "c": 16.819}, "sites": [["Hf", "2a", 0, 0, 0], ["Hf", "4e", 0, 0, 0.393], ["Se", "4e", 0, 0, 0.1692]], "relaxed_in": "r²SCAN+rVV10", "starting_structure": "a calculated one from the Alexandria database"}, "ground_state": {"method": "r²SCAN+rVV10", "program": "our DFT code", "energy_above_hull_meV_per_atom": 39, "magnetic_order": "none"}, "run_times": {"this_property": ["Our DFT code, r²SCAN+rVV10 single point with Bader charges (5 atoms, 800 k-points): 17 s on 4 vCPUs (AMD EPYC)."]}}